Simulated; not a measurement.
{"material": "Ge/ZnS₀.₃₇₅Se₀.₃₁₂₅Te₀.₃₁₂₅ on GaAs(110)", "family": "junctions between semiconductors of different families", "design": {"substrate": "GaAs", "face": "110", "first": "Ge", "second": "ZnS0.375Se0.3125Te0.3125"}, "junction": "Ge/ZnS₀.₃₇₅Se₀.₃₁₂₅Te₀.₃₁₂₅ on GaAs(110)", "substrate": "GaAs", "face": "110", "method": "VASP. Each layer is strained to the substrate's lattice and relaxed in r²SCAN+rVV10. Its band edges are HSE06's, plus the shift that spin–orbit coupling gives the valence edge in r²SCAN. A superlattice of the two, relaxed in r²SCAN, lines them up. An alloy's conduction edge is the centre of its lowest unfolded valley. Its valence edge comes from the centre of its cell's three top levels, split again by the standard three-band formula, with its parents' calculated splitting under this strain and the cell's own strength of spin–orbit coupling.", "check_against_measurements": {"summary": "Against 14 measured junctions between families, the barrier for holes missed by 0.38 eV on average and by up to 0.75. Ten have germanium or its tin alloy as one side, six of them from one laboratory, and all ten steps came out too large in size. Only two join a III–V to a II–VI, and both came out about 0.2 eV too small. The other two, with silicon and copper chloride, came out 0.6 eV too small, and silicon-rich layers were left out of these rules after that was seen. Ten were measured on (001), where the offset depends on the interface's make-up, and all were calculated on (110). Barriers for electrons missed by 0.34 on average, their changes were no better than predicting none, and the gaps weren't scored.", "properties": {"barrier for holes": {"bar": "missed, with values 0.38 eV off on average against a bar of 0.34, though its error in a change is 0.17 where predicting no change has 0.49", "least_change_taken_as_resolved": "0.65 eV"}}, "failed": {"barrier for electrons": "an error in a change of 0.34 eV, against a bar of 0.17 and 0.33 for predicting no change"}}, "limits": "The atoms are at rest and the interfaces abrupt. Each layer is taken as coherent and uniform, whether or not it could be grown so. This method's gaps are mostly too small, by up to about 0.3 eV in cubic III–V compounds, 0.5 in cubic II–VI ones and 0.9 in ZnO, so it can close a narrow gap that is really open. Real interfaces between families mix and dope each other, which is left out. Against the centre of the top levels in cells of 256 atoms, in r²SCAN without spin–orbit coupling, an alloy's valence edge was mostly within 0.04 eV, but up to 0.12 too low in alloys of very unlike anions, whose highest, partly localised level lay up to 0.18 above it. The small cell also mixes the valleys, so the conduction edge can lie 0.3 eV above the cell's lowest level, and is then uncertain by about 0.1.", "definition": "A barrier is the step in energy that a carrier meets in passing from the first layer into the second, as the mean of the superlattice's two interfaces. For electrons it is the second layer's conduction edge less the first's, and for holes the first layer's valence edge less the second's.", "barriers_eV": {"HSE06": {"electrons": 0.143, "holes": 1.277}, "HSE06 with spin–orbit coupling": {"electrons": 0.143, "holes": 1.209}}, "alignment_as_calculated": "of type I, with both carriers in the first layer, though its smaller barrier is near enough to zero for the method's error to change the type", "first_layer": {"material": "Ge", "cell": "four atoms", "unstrained_a_by_Vegards_law_A": 5.65, "mean_strain_in_plane_percent": 0.02, "strain_along_growth_axis_percent": 0.04, "mean_tensile_stress_in_plane_GPa": -0.0, "mean_bond_lengths_A": {"Ge–Ge": 2.447}, "band_gap_eV": {"HSE06": 0.806, "HSE06 with spin–orbit coupling": 0.711}, "HSE06_valleys_above_conduction_edge_eV": {"L": [0.0, 0.0, -0.0, -0.0], "Γ": [0.08], "Δ": [0.24, 0.24, 0.24], "X": [0.44, 0.44, 0.44]}, "r2SCAN_splitting_of_top_two_valence_bands_eV": 0.002, "structure_before_relaxing": {"cell_A": [[3.996, 0.0, 0.0], [0.0, 5.651, 0.0], [0.0, 0.0, 3.995]], "symbols": ["Ge", "Ge", "Ge", "Ge"], "positions_A": [[0.0, 0.0, 0.999], [0.0, 1.413, 2.996], [1.998, 2.826, 2.996], [1.998, 4.238, 0.999]]}, "structure_after_relaxing": {"cell_A": [[3.996, 0.0, 0.0], [0.0, 5.651, 0.0], [0.0, 0.0, 3.997]], "symbols": ["Ge", "Ge", "Ge", "Ge"], "positions_A": [[0.0, 0.0, 0.999], [-0.0, 1.413, 2.998], [1.998, 2.826, 2.998], [1.998, 4.238, 0.999]]}}, "second_layer": {"material": "ZnS0.375Se0.3125Te0.3125", "cell": "one special quasirandom structure of 32 atoms", "unstrained_a_by_Vegards_law_A": 5.681, "mean_strain_in_plane_percent": -0.53, "strain_along_growth_axis_percent": 0.47, "mean_tensile_stress_in_plane_GPa": -0.5, "mean_bond_lengths_A": {"Zn–S": 2.356, "Zn–Se": 2.456, "Zn–Te": 2.589}, "band_gap_eV": {"HSE06": 2.227, "HSE06 with spin–orbit coupling": 2.063}, "HSE06_valleys_above_conduction_edge_eV": {"Γ": [0.0], "L": [1.13, 1.11, 1.03, 1.03], "X": [1.19, 1.19, 1.1], "Δ": [1.29, 1.29, 1.2]}, "splitting_of_top_two_valence_bands_from_its_parents_under_this_strain_eV": 0.036, "small_cells_own_highest_level_above_the_valence_edge_eV": 0.186, "structure_before_relaxing": {"cell_A": [[7.992, 0.0, 0.0], [0.0, 11.302, 0.0], [0.0, 0.0, 8.06]], "symbols": ["Zn", "S", "Zn", "S", "Zn", "Se", "Zn", "Se", "Zn", "S", "Zn", "S", "Zn", "Te", "Zn", "Te", "Zn", "Se", "Zn", "S", "Zn", "Te", "Zn", "Se", "Zn", "Te", "Zn", "S", "Zn", "Se", "Zn", "Te"], "positions_A": [[0.0, 0.0, 1.007], [0.0, 1.413, 3.022], [1.998, 2.826, 3.022], [1.998, 4.238, 1.007], [0.0, 0.0, 5.037], [0.0, 1.413, 7.052], [1.998, 2.826, 7.052], [1.998, 4.238, 5.037], [0.0, 5.651, 1.007], [0.0, 7.064, 3.022], [1.998, 8.476, 3.022], [1.998, 9.889, 1.007], [0.0, 5.651, 5.037], [0.0, 7.064, 7.052], [1.998, 8.476, 7.052], [1.998, 9.889, 5.037], [3.996, 0.0, 1.007], [3.996, 1.413, 3.022], [5.994, 2.826, 3.022], [5.994, 4.238, 1.007], [3.996, 0.0, 5.037], [3.996, 1.413, 7.052], [5.994, 2.826, 7.052], [5.994, 4.238, 5.037], [3.996, 5.651, 1.007], [3.996, 7.064, 3.022], [5.994, 8.476, 3.022], [5.994, 9.889, 1.007], [3.996, 5.651, 5.037], [3.996, 7.064, 7.052], [5.994, 8.476, 7.052], [5.994, 9.889, 5.037]]}, "structure_after_relaxing": {"cell_A": [[7.992, 0.0, 0.0], [0.0, 11.302, 0.0], [0.0, 0.0, 8.072]], "symbols": ["Zn", "S", "Zn", "S", "Zn", "Se", "Zn", "Se", "Zn", "S", "Zn", "S", "Zn", "Te", "Zn", "Te", "Zn", "Se", "Zn", "S", "Zn", "Te", "Zn", "Se", "Zn", "Te", "Zn", "S", "Zn", "Se", "Zn", "Te"], "positions_A": [[-0.0, -0.014, 1.066], [0.0, 1.462, 2.952], [1.935, 2.817, 2.946], [1.959, 4.206, 1.052], [-0.0, 0.28, 4.987], [0.0, 1.449, 7.139], [1.888, 2.961, 7.148], [1.959, 4.2, 5.011], [0.0, 5.502, 1.144], [-0.0, 6.999, 2.94], [1.84, 8.439, 2.864], [1.961, 9.919, 1.054], [-0.0, 5.677, 4.873], [-0.0, 7.003, 7.112], [2.077, 8.533, 7.237], [1.961, 9.902, 5.016], [3.996, -0.164, 1.114], [3.996, 1.483, 2.926], [6.056, 2.817, 2.946], [6.033, 4.206, 1.052], [3.996, 0.146, 4.914], [3.996, 1.457, 7.13], [6.104, 2.961, 7.148], [6.033, 4.2, 5.011], [3.996, 5.409, 0.957], [3.996, 7.006, 2.973], [6.151, 8.439, 2.864], [6.03, 9.919, 1.054], [3.996, 5.581, 5.129], [3.996, 6.995, 7.145], [5.915, 8.533, 7.237], [6.031, 9.902, 5.016]]}}, "superlattice_before_relaxing": {"cell_A": [[7.992, 0.0, 0.0], [0.0, 11.302, 0.0], [0.0, 0.0, 32.132]], "symbols": ["Ge", "Ge", "Ge", "Ge", "Ge", "Ge", "Ge", "Ge", "Ge", "Ge", "Ge", "Ge", "Ge", "Ge", "Ge", "Ge", "Ge", "Ge", "Ge", "Ge", "Ge", "Ge", "Ge", "Ge", "Ge", "Ge", "Ge", "Ge", "Ge", "Ge", "Ge", "Ge", "Ge", "Ge", "Ge", "Ge", "Ge", "Ge", "Ge", "Ge", "Ge", "Ge", "Ge", "Ge", "Ge", "Ge", "Ge", "Ge", "Ge", "Ge", "Ge", "Ge", "Ge", "Ge", "Ge", "Ge", "Ge", "Ge", "Ge", "Ge", "Ge", "Ge", "Ge", "Ge", "Zn", "S", "Zn", "S", "Zn", "Se", "Zn", "Se", "Zn", "S", "Zn", "S", "Zn", "Te", "Zn", "Te", "Zn", "Se", "Zn", "S", "Zn", "Te", "Zn", "Se", "Zn", "Te", "Zn", "S", "Zn", "Se", "Zn", "Te", "Zn", "S", "Zn", "S", "Zn", "Se", "Zn", "Se", "Zn", "S", "Zn", "S", "Zn", "Te", "Zn", "Te", "Zn", "Se", "Zn", "S", "Zn", "Te", "Zn", "Se", "Zn", "Te", "Zn", "S", "Zn", "Se", "Zn", "Te"], "positions_A": [[0.0, 0.0, 0.999], [0.0, 1.413, 2.998], [1.998, 2.826, 2.998], [1.998, 4.238, 0.999], [0.0, 0.0, 4.996], [0.0, 1.413, 6.994], [1.998, 2.826, 6.994], [1.998, 4.238, 4.996], [0.0, 0.0, 8.993], [0.0, 1.413, 10.991], [1.998, 2.826, 10.991], [1.998, 4.238, 8.993], [0.0, 0.0, 12.99], [0.0, 1.413, 14.988], [1.998, 2.826, 14.988], [1.998, 4.238, 12.99], [0.0, 5.651, 0.999], [0.0, 7.064, 2.998], [1.998, 8.477, 2.998], [1.998, 9.889, 0.999], [0.0, 5.651, 4.996], [0.0, 7.064, 6.994], [1.998, 8.477, 6.994], [1.998, 9.889, 4.996], [0.0, 5.651, 8.993], [0.0, 7.064, 10.991], [1.998, 8.477, 10.991], [1.998, 9.889, 8.993], [0.0, 5.651, 12.99], [0.0, 7.064, 14.988], [1.998, 8.477, 14.988], [1.998, 9.889, 12.99], [3.996, 0.0, 0.999], [3.996, 1.413, 2.998], [5.994, 2.826, 2.998], [5.994, 4.238, 0.999], [3.996, 0.0, 4.996], [3.996, 1.413, 6.994], [5.994, 2.826, 6.994], [5.994, 4.238, 4.996], [3.996, 0.0, 8.993], [3.996, 1.413, 10.991], [5.994, 2.826, 10.991], [5.994, 4.238, 8.993], [3.996, 0.0, 12.99], [3.996, 1.413, 14.988], [5.994, 2.826, 14.988], [5.994, 4.238, 12.99], [3.996, 5.651, 0.999], [3.996, 7.064, 2.998], [5.994, 8.477, 2.998], [5.994, 9.889, 0.999], [3.996, 5.651, 4.996], [3.996, 7.064, 6.994], [5.994, 8.477, 6.994], [5.994, 9.889, 4.996], [3.996, 5.651, 8.993], [3.996, 7.064, 10.991], [5.994, 8.477, 10.991], [5.994, 9.889, 8.993], [3.996, 5.651, 12.99], [3.996, 7.064, 14.988], [5.994, 8.477, 14.988], [5.994, 9.889, 12.99], [7.992, 11.288, 17.054], [-0.0, 1.462, 18.939], [1.935, 2.817, 18.933], [1.959, 4.206, 17.039], [7.992, 0.28, 20.974], [0.0, 1.449, 23.126], [1.888, 2.961, 23.135], [1.959, 4.2, 20.998], [0.0, 5.502, 17.131], [-0.0, 6.999, 18.927], [1.84, 8.439, 18.852], [1.961, 9.919, 17.041], [7.992, 5.677, 20.86], [-0.0, 7.003, 23.1], [2.077, 8.533, 23.225], [1.961, 9.902, 21.003], [3.996, 11.138, 17.102], [3.996, 1.483, 18.913], [6.056, 2.817, 18.933], [6.033, 4.206, 17.039], [3.996, 0.146, 20.901], [3.996, 1.457, 23.117], [6.104, 2.961, 23.135], [6.033, 4.2, 20.998], [3.996, 5.409, 16.944], [3.996, 7.006, 18.96], [6.151, 8.439, 18.852], [6.03, 9.919, 17.041], [3.996, 5.581, 21.117], [3.996, 6.995, 23.132], [5.915, 8.533, 23.225], [6.031, 9.902, 21.003], [7.992, 11.288, 25.126], [-0.0, 1.462, 27.011], [1.935, 2.817, 27.005], [1.959, 4.206, 25.111], [7.992, 0.28, 29.046], [0.0, 1.449, 31.198], [1.888, 2.961, 31.208], [1.959, 4.2, 29.071], [0.0, 5.502, 25.203], [-0.0, 6.999, 27.0], [1.84, 8.439, 26.924], [1.961, 9.919, 25.113], [7.992, 5.677, 28.932], [-0.0, 7.003, 31.172], [2.077, 8.533, 31.297], [1.961, 9.902, 29.075], [3.996, 11.138, 25.174], [3.996, 1.483, 26.985], [6.056, 2.817, 27.005], [6.033, 4.206, 25.111], [3.996, 0.146, 28.973], [3.996, 1.457, 31.189], [6.104, 2.961, 31.208], [6.033, 4.2, 29.071], [3.996, 5.409, 25.017], [3.996, 7.006, 27.032], [6.151, 8.439, 26.924], [6.03, 9.919, 25.113], [3.996, 5.581, 29.189], [3.996, 6.995, 31.204], [5.915, 8.533, 31.297], [6.031, 9.902, 29.075]]}, "superlattice_after_relaxing": {"cell_A": [[7.992, 0.0, 0.0], [0.0, 11.302, 0.0], [0.0, 0.0, 32.132]], "symbols": ["Ge", "Ge", "Ge", "Ge", "Ge", "Ge", "Ge", "Ge", "Ge", "Ge", "Ge", "Ge", "Ge", "Ge", "Ge", "Ge", "Ge", "Ge", "Ge", "Ge", "Ge", "Ge", "Ge", "Ge", "Ge", "Ge", "Ge", "Ge", "Ge", "Ge", "Ge", "Ge", "Ge", "Ge", "Ge", "Ge", "Ge", "Ge", "Ge", "Ge", "Ge", "Ge", "Ge", "Ge", "Ge", "Ge", "Ge", "Ge", "Ge", "Ge", "Ge", "Ge", "Ge", "Ge", "Ge", "Ge", "Ge", "Ge", "Ge", "Ge", "Ge", "Ge", "Ge", "Ge", "Zn", "S", "Zn", "S", "Zn", "Se", "Zn", "Se", "Zn", "S", "Zn", "S", "Zn", "Te", "Zn", "Te", "Zn", "Se", "Zn", "S", "Zn", "Te", "Zn", "Se", "Zn", "Te", "Zn", "S", "Zn", "Se", "Zn", "Te", "Zn", "S", "Zn", "S", "Zn", "Se", "Zn", "Se", "Zn", "S", "Zn", "S", "Zn", "Te", "Zn", "Te", "Zn", "Se", "Zn", "S", "Zn", "Te", "Zn", "Se", "Zn", "Te", "Zn", "S", "Zn", "Se", "Zn", "Te"], "positions_A": [[0.0, 0.02, 1.105], [0.0, 1.564, 3.026], [2.001, 2.974, 3.06], [1.988, 4.3, 1.012], [0.0, 0.144, 5.036], [0.0, 1.563, 7.035], [1.998, 2.975, 7.066], [1.996, 4.38, 5.062], [0.0, 0.149, 9.035], [-0.0, 1.552, 11.039], [1.997, 2.969, 11.072], [1.996, 4.382, 9.068], [-0.0, 0.147, 13.04], [-0.0, 1.429, 15.115], [1.992, 2.834, 14.975], [2.004, 4.399, 13.07], [0.0, 5.662, 1.267], [0.0, 7.255, 3.102], [1.994, 8.658, 3.077], [2.018, 9.935, 0.997], [0.0, 5.796, 5.067], [0.0, 7.207, 7.061], [1.997, 8.619, 7.074], [1.998, 10.039, 5.084], [-0.0, 5.795, 9.05], [-0.0, 7.203, 11.04], [1.997, 8.616, 11.066], [1.996, 10.036, 9.069], [-0.0, 5.811, 13.042], [-0.0, 7.099, 15.111], [1.997, 8.507, 14.984], [2.005, 10.043, 13.063], [3.996, 0.026, 1.221], [3.996, 1.575, 3.097], [5.991, 2.974, 3.06], [6.004, 4.3, 1.012], [3.996, 0.144, 5.076], [3.996, 1.564, 7.059], [5.994, 2.975, 7.066], [5.996, 4.38, 5.062], [3.996, 0.144, 9.044], [3.996, 1.558, 11.028], [5.994, 2.969, 11.072], [5.996, 4.382, 9.068], [3.996, 0.167, 13.023], [3.996, 1.42, 15.109], [5.999, 2.834, 14.975], [5.988, 4.399, 13.07], [3.996, 5.681, 1.165], [3.996, 7.249, 3.047], [5.998, 8.658, 3.077], [5.974, 9.935, 0.997], [3.996, 5.794, 5.028], [3.996, 7.206, 7.031], [5.995, 8.619, 7.074], [5.993, 10.039, 5.084], [3.996, 5.791, 9.024], [3.996, 7.207, 11.009], [5.994, 8.616, 11.066], [5.995, 10.036, 9.069], [3.996, 5.83, 13.015], [3.996, 7.077, 15.11], [5.995, 8.507, 14.984], [5.986, 10.043, 13.063], [7.991, 11.241, 16.998], [-0.0, 1.341, 18.956], [1.931, 2.687, 18.896], [1.962, 4.098, 16.976], [7.992, 0.149, 20.961], [-0.0, 1.321, 23.093], [1.894, 2.824, 23.074], [1.961, 4.074, 20.948], [-0.0, 5.525, 16.915], [-0.0, 6.849, 18.88], [1.845, 8.281, 18.796], [1.962, 9.791, 16.987], [7.991, 5.541, 20.808], [-0.0, 6.872, 23.043], [2.077, 8.399, 23.146], [1.962, 9.773, 20.928], [3.996, 11.127, 16.908], [3.996, 1.361, 18.852], [6.061, 2.687, 18.896], [6.029, 4.098, 16.976], [3.996, 0.018, 20.831], [3.996, 1.318, 23.055], [6.098, 2.824, 23.074], [6.03, 4.074, 20.948], [3.996, 5.378, 16.821], [3.996, 6.85, 18.948], [6.146, 8.281, 18.796], [6.03, 9.791, 16.986], [3.996, 5.448, 21.102], [3.996, 6.865, 23.105], [5.914, 8.399, 23.146], [6.03, 9.773, 20.928], [7.992, 11.138, 25.063], [0.0, 1.313, 26.939], [1.933, 2.664, 26.905], [1.961, 4.075, 25.039], [7.992, 0.136, 28.976], [0.0, 1.38, 31.114], [1.88, 2.956, 31.174], [1.951, 4.041, 28.956], [0.0, 5.371, 25.145], [0.0, 6.862, 26.947], [1.842, 8.3, 26.833], [1.965, 9.779, 25.031], [7.992, 5.511, 28.867], [0.0, 6.938, 31.088], [2.098, 8.476, 31.245], [1.951, 9.76, 28.975], [3.996, 11.003, 25.108], [3.996, 1.333, 26.936], [6.059, 2.664, 26.905], [6.031, 4.075, 25.039], [3.996, -0.026, 28.919], [3.996, 1.415, 31.098], [6.112, 2.956, 31.174], [6.041, 4.041, 28.956], [3.996, 5.283, 24.989], [3.996, 6.869, 27.014], [6.15, 8.3, 26.833], [6.027, 9.779, 25.031], [3.996, 5.379, 29.14], [3.996, 6.892, 31.123], [5.894, 8.476, 31.245], [6.041, 9.76, 28.975]]}, "run_times": ["r²SCAN+rVV10 relaxation of a strained layer in VASP, 2 runs (4 to 32 atoms): 121 to 2,402 s each on 16 vCPUs (AMD EPYC).", "r²SCAN and HSE06 levels of a strained layer in VASP, 2 runs (4 to 32 atoms): 413 to 2,598 s each on 16 vCPUs (AMD EPYC).", "r²SCAN levels of a strained layer, without and with spin–orbit coupling, in VASP, 2 runs (4 to 32 atoms): 45 to 781 s each on 16 vCPUs (AMD EPYC).", "r²SCAN relaxation of the superlattice in VASP (128 atoms): 5,015 s on 60 vCPUs (AMD EPYC)."]}